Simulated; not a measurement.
{"material": "Be(0001) on TiO₂-ended SrTiO₃(001) (cubic perovskite structure)", "family": "metal films on ceramics with which they would react", "design": {"metal": "Be(0001)", "substrate": "SrTiO3(001):TiO2"}, "interface": "Be(0001) on TiO₂-ended SrTiO₃(001) (cubic perovskite structure)", "metal_structure": "hcp", "model": "A clean film on a clean face, at 0 K. It is strained to a common cell with at least six of its atoms to a layer, and never to a smaller one or a multiple of that, even where the two lattices match, so it usually meets the face at many different sites. The work of adhesion is the work to part them, or twice the metal's surface energy if that is less. The contact angle follows from it by the Young–Dupré equation.", "method": "r²SCAN+rVV10 with PAW at 450 eV, in the DFT code. The learned potential PET-MAD searched for the face's reconstruction and the film's placing, and DFT relaxed the lowest that it found, with the ceramic's lower half held and the film's outer layers rigid. There is no dipole correction. Each material's crystal and surface energy, and an insulator's band edges, were calculated once beforehand, and aren't among this design's timed runs.", "check_against_measurements": {"summary": "This method failed its check. On 45 pairs that would react, changes in the work of adhesion were 1.3 J/m² from those of liquid drops, mostly read at second hand, where 0.45 was allowed and predicting none gives 0.94. Under half of the large changes had the right sign. The drops' works were divided by 0.78, for temperature. A real drop lies on the products of its reaction, while this film lies on the unreacted crystal. The angle was not scored, and the height and any barrier are unchecked.", "properties": {}}, "known_limit": "The work to part is the strained film's, while the metal's surface energy is the unstrained one. The contact angle, the cap on the work of adhesion and any interface energy therefore mix the two, and may be biased where the strain changes the film's area by over 5%, as it does in this cell. The size of that bias wasn't calculated.", "warnings": ["A barrier below about 1 eV may be no barrier at all, since r²SCAN's Fermi level stops near its own conduction edge, which lies up to 0.8 eV below HSE06's.", "There is no Hubbard U, and no spin unless the metal is a magnet, so electrons that pass to the oxide's cations are poorly described."], "caution": "Some of these results are doubtful; see the notes after them.", "work_of_adhesion_J_per_m2": 1.1, "work_to_part_J_per_m2": 1.1, "work_to_part_before_sides_relax_J_per_m2": 1.88, "work_to_part_by_PET_MAD_J_per_m2": 0.66, "given_back_as_sides_relax_J_per_m2": {"film": 0.51, "ceramic": 0.27}, "contact_angle_degrees": 117, "metal_surface_energy_J_per_m2": 1.99, "ceramic_surface_energy_mean_of_both_faces_J_per_m2": 1.43, "first_layer_above_highest_ceramic_atom_angstrom": 2.49, "first_layer_to_nearest_ceramic_atom": {"Be–Sr": {"least_angstrom": 4.03, "mean_angstrom": 4.88, "film_atoms": 15, "film_atoms_near_the_least": 2, "near_means_within_angstrom": 0.35}, "Be–O": {"least_angstrom": 1.54, "mean_angstrom": 2.97, "film_atoms": 15, "film_atoms_near_the_least": 2, "near_means_within_angstrom": 0.35}, "Be–Ti": {"least_angstrom": 2.72, "mean_angstrom": 3.21, "film_atoms": 15, "film_atoms_near_the_least": 5, "near_means_within_angstrom": 0.35}}, "in_the_top_angstrom_of_a_cell_of_the_bare_face": "2 O and 1 Ti", "area_angstrom2": 60.7, "film_principal_strains": [-0.0246, -0.0614], "angle_as_laid_between_film_shortest_in_plane_bond_and_face_shortest_repeat_degrees": 14.0, "k_mesh": [3, 3, 1], "electron_barrier_with_HSE06_edges_eV": 0.67, "ceramic_HSE06_gap_on_its_mesh_eV": 3.36, "barrier_range_over_the_middle_atoms_eV": 0.3, "barrier_definition": "The bulk's HSE06 conduction edge, lined up on the electrostatic potential at the slab's middle atoms, less the slab's r²SCAN+rVV10 Fermi level. The range is the span of those atoms' line-ups. That span is between single sites of a thin, relaxed slab, and isn't the mean's error. In 173 test designs the innermost atoms alone moved the mean by at most about 0.25 eV.", "bulk_HSE06_and_r2SCAN_edges_seconds_on_16_CPUs": 19, "structure_relaxed_by_PET_MAD": {"cell_angstrom": [[7.794, 0.0, 0.0], [0.0, 7.794, 0.0], [0.0, 0.0, 29.07]], "elements": ["Sr", "Sr", "Sr", "Sr", "O", "O", "O", "O", "Ti", "Ti", "Ti", "Ti", "O", "O", "O", "O", "O", "O", "O", "O", "Sr", "Sr", "Sr", "Sr", "O", "O", "O", "O", "Ti", "Ti", "Ti", "Ti", "O", "O", "O", "O", "O", "O", "O", "O", "Sr", "Sr", "Sr", "Sr", "O", "O", "O", "O", "Ti", "Ti", "Ti", "Ti", "O", "O", "O", "O", "O", "O", "O", "O", "Be", "Be", "Be", "Be", "Be", "Be", "Be", "Be", "Be", "Be", "Be", "Be", "Be", "Be", "Be", "Be", "Be", "Be", "Be", "Be", "Be", "Be", "Be", "Be", "Be", "Be", "Be", "Be", "Be", "Be", "Be", "Be", "Be", "Be", "Be", "Be", "Be", "Be", "Be", "Be", "Be", "Be", "Be", "Be", "Be", "Be", "Be", "Be", "Be", "Be", "Be", "Be", "Be", "Be", "Be", "Be", "Be", "Be", "Be", "Be"], "positions_angstrom": [[0.001, 0.001, 5.688], [0.001, 3.898, 5.688], [3.898, 0.001, 5.688], [3.898, 3.898, 5.688], [1.948, 1.948, 5.5], [1.948, 5.846, 5.5], [5.845, 1.948, 5.5], [5.845, 5.846, 5.5], [1.95, 1.949, 7.4], [1.95, 5.846, 7.4], [5.847, 1.949, 7.4], [5.847, 5.846, 7.4], [0.0, 1.949, 7.446], [0.0, 5.846, 7.446], [3.897, 1.949, 7.446], [3.897, 5.846, 7.446], [1.95, 0.0, 7.447], [1.95, 3.897, 7.447], [5.847, 0.0, 7.447], [5.847, 3.897, 7.447], [0.0, 0.0, 9.417], [0.0, 3.897, 9.417], [3.897, 0.0, 9.417], [3.897, 3.897, 9.417], [1.948, 1.948, 9.417], [1.948, 5.846, 9.417], [5.846, 1.948, 9.417], [5.846, 5.846, 9.417], [1.96, 1.928, 11.333], [1.96, 5.834, 11.324], [5.848, 1.924, 11.324], [5.832, 5.846, 11.328], [-0.01, 1.964, 11.358], [-0.004, 5.848, 11.439], [3.898, 1.958, 11.367], [3.901, 5.854, 11.327], [1.937, 0.005, 11.366], [1.949, 3.913, 11.36], [5.854, 0.002, 11.327], [5.842, 3.908, 11.44], [0.03, 7.803, 13.347], [0.047, 3.846, 13.298], [3.905, 7.786, 13.439], [3.885, 3.867, 13.348], [1.921, 1.977, 13.295], [2.062, 5.863, 13.341], [5.834, 1.836, 13.342], [5.714, 5.977, 13.39], [2.033, 1.864, 15.181], [1.889, 5.746, 15.186], [5.944, 2.005, 15.186], [5.939, 5.751, 15.212], [7.746, 1.989, 15.173], [7.772, 5.872, 15.124], [3.853, 1.997, 15.159], [3.865, 5.883, 15.494], [1.908, 0.047, 15.162], [1.901, 3.947, 15.17], [5.798, 0.031, 15.495], [5.827, 3.919, 15.126], [7.144, 1.445, 18.086], [8.669, 3.0, 18.089], [8.146, 5.098, 18.092], [7.631, 7.169, 18.143], [10.772, 2.455, 18.109], [10.225, 4.525, 18.082], [9.784, 6.609, 18.129], [9.215, 0.897, 18.107], [12.855, 1.891, 18.13], [12.296, 4.041, 18.143], [11.717, 6.004, 17.03], [11.316, 0.356, 18.061], [14.365, 3.522, 18.092], [13.723, 5.743, 18.154], [13.462, 7.763, 17.031], [8.033, 0.519, 19.966], [9.59, 2.075, 19.967], [9.071, 4.158, 19.953], [8.573, 6.239, 19.949], [11.676, 1.529, 19.936], [11.146, 3.631, 19.965], [10.65, 5.701, 19.975], [10.136, 7.783, 19.936], [13.757, 1.014, 19.973], [13.22, 3.092, 19.949], [12.72, 5.181, 20.018], [12.224, 7.232, 19.902], [7.507, 2.594, 19.953], [6.98, 4.684, 19.941], [14.279, 6.739, 20.019], [7.142, 1.401, 21.785], [8.701, 2.96, 21.785], [8.181, 5.038, 21.785], [7.662, 7.117, 21.785], [10.779, 2.44, 21.785], [10.26, 4.519, 21.785], [9.74, 6.597, 21.785], [9.22, 0.881, 21.785], [12.858, 1.921, 21.785], [12.338, 3.999, 21.785], [11.818, 6.078, 21.785], [11.299, 0.362, 21.785], [14.416, 3.479, 21.785], [13.897, 5.558, 21.785], [13.377, 7.636, 21.785], [8.008, 0.535, 23.57], [9.567, 2.094, 23.57], [9.047, 4.172, 23.57], [8.528, 6.251, 23.57], [11.645, 1.574, 23.57], [11.126, 3.653, 23.57], [10.606, 5.731, 23.57], [10.086, 7.81, 23.57], [13.724, 1.055, 23.57], [13.204, 3.133, 23.57], [12.684, 5.212, 23.57], [12.165, 7.29, 23.57], [7.488, 2.613, 23.57], [6.969, 4.692, 23.57], [14.243, 6.77, 23.57]]}, "structure_relaxed_by_DFT": {"cell_angstrom": [[7.794, 0.0, 0.0], [0.0, 7.794, 0.0], [0.0, 0.0, 29.07]], "elements": ["Sr", "Sr", "Sr", "Sr", "O", "O", "O", "O", "Ti", "Ti", "Ti", "Ti", "O", "O", "O", "O", "O", "O", "O", "O", "Sr", "Sr", "Sr", "Sr", "O", "O", "O", "O", "Ti", "Ti", "Ti", "Ti", "O", "O", "O", "O", "O", "O", "O", "O", "Sr", "Sr", "Sr", "Sr", "O", "O", "O", "O", "Ti", "Ti", "Ti", "Ti", "O", "O", "O", "O", "O", "O", "O", "O", "Be", "Be", "Be", "Be", "Be", "Be", "Be", "Be", "Be", "Be", "Be", "Be", "Be", "Be", "Be", "Be", "Be", "Be", "Be", "Be", "Be", "Be", "Be", "Be", "Be", "Be", "Be", "Be", "Be", "Be", "Be", "Be", "Be", "Be", "Be", "Be", "Be", "Be", "Be", "Be", "Be", "Be", "Be", "Be", "Be", "Be", "Be", "Be", "Be", "Be", "Be", "Be", "Be", "Be", "Be", "Be", "Be", "Be", "Be", "Be"], "positions_angstrom": [[0.001, 0.001, 5.688], [0.001, 3.898, 5.688], [3.898, 0.001, 5.688], [3.898, 3.898, 5.688], [1.948, 1.948, 5.5], [1.948, 5.846, 5.5], [5.845, 1.948, 5.5], [5.845, 5.846, 5.5], [1.95, 1.949, 7.4], [1.95, 5.846, 7.4], [5.847, 1.949, 7.4], [5.847, 5.846, 7.4], [0.0, 1.949, 7.446], [0.0, 5.846, 7.446], [3.897, 1.949, 7.446], [3.897, 5.846, 7.446], [1.95, 0.0, 7.447], [1.95, 3.897, 7.447], [5.847, 0.0, 7.447], [5.847, 3.897, 7.447], [0.0, 0.0, 9.417], [0.0, 3.897, 9.417], [3.897, 0.0, 9.417], [3.897, 3.897, 9.417], [1.948, 1.948, 9.417], [1.948, 5.846, 9.417], [5.846, 1.948, 9.417], [5.846, 5.846, 9.417], [1.964, 1.934, 11.333], [1.973, 5.837, 11.326], [5.855, 1.928, 11.326], [5.845, 5.85, 11.321], [-0.017, 1.968, 11.342], [-0.013, 5.845, 11.432], [3.889, 1.954, 11.357], [3.894, 5.857, 11.303], [1.926, 0.006, 11.357], [1.941, 3.912, 11.342], [5.848, 0.0, 11.303], [5.829, 3.906, 11.432], [0.025, 7.817, 13.338], [0.045, 3.851, 13.296], [3.889, 7.801, 13.398], [3.874, 3.872, 13.34], [1.908, 1.988, 13.282], [2.08, 5.863, 13.316], [5.826, 1.814, 13.316], [5.7, 5.99, 13.349], [2.029, 1.868, 15.188], [1.883, 5.756, 15.171], [5.935, 2.012, 15.172], [5.918, 5.773, 15.16], [7.736, 1.988, 15.144], [7.767, 5.867, 15.055], [3.848, 1.994, 15.131], [3.876, 5.885, 15.458], [1.902, 0.047, 15.13], [1.902, 3.952, 15.144], [5.796, 0.015, 15.458], [5.824, 3.921, 15.054], [7.152, 1.464, 18.035], [8.676, 2.994, 18.048], [8.136, 5.108, 18.066], [7.598, 7.186, 18.173], [10.773, 2.454, 18.088], [10.206, 4.517, 18.029], [9.77, 6.601, 18.09], [9.216, 0.896, 18.085], [12.863, 1.904, 18.09], [12.278, 4.075, 18.175], [11.687, 5.98, 16.997], [11.351, 0.321, 18.085], [14.356, 3.535, 18.067], [13.703, 5.763, 18.145], [13.487, 7.789, 16.997], [8.044, 0.512, 19.975], [9.605, 2.063, 19.982], [9.084, 4.154, 19.934], [8.586, 6.224, 19.939], [11.697, 1.517, 19.92], [11.156, 3.624, 19.974], [10.68, 5.693, 19.95], [10.151, 7.766, 19.92], [13.769, 0.988, 19.948], [13.239, 3.083, 19.939], [12.742, 5.165, 20.046], [12.245, 7.216, 19.959], [7.514, 2.585, 19.935], [6.998, 4.67, 19.943], [14.298, 6.721, 20.045], [7.146, 1.403, 21.804], [8.705, 2.962, 21.804], [8.185, 5.041, 21.804], [7.666, 7.119, 21.804], [10.783, 2.443, 21.804], [10.264, 4.521, 21.804], [9.744, 6.6, 21.804], [9.224, 0.884, 21.804], [12.862, 1.923, 21.804], [12.342, 4.002, 21.804], [11.822, 6.08, 21.804], [11.303, 0.364, 21.804], [14.42, 3.482, 21.804], [13.901, 5.56, 21.804], [13.381, 7.639, 21.804], [8.012, 0.537, 23.589], [9.571, 2.096, 23.589], [9.051, 4.175, 23.589], [8.532, 6.253, 23.589], [11.649, 1.577, 23.589], [11.13, 3.655, 23.589], [10.61, 5.734, 23.589], [10.09, 7.812, 23.589], [13.728, 1.057, 23.589], [13.208, 3.135, 23.589], [12.688, 5.214, 23.589], [12.169, 7.292, 23.589], [7.492, 2.616, 23.589], [6.973, 4.694, 23.589], [14.247, 6.773, 23.589]]}, "notes_on_the_results": {"warnings": ["The first layer has been pulled out of shape. For 2 of its 15 Be, the nearest atom of the film's other layers is 3.13 Å away, against 2.16 Å as it was laid. Parting the film just behind that layer wasn't calculated.", "The ceramic's top, from which the height is taken, is at its highest O, and 0.21 Å above the bare face's. Of the atoms in its outer 1 Å, 2 of 8 O have risen by 0.21 Å and 5 of 8 O have sunk by 0.10 to 0.18 Å. The rest have kept their heights within 0.1 Å.", "By PET-MAD's energies of known phases, these two would react, by 0.17 eV an atom. This is their contact before any new phase has grown."]}, "run_times": ["search of a film's placings with PET-MAD (120 atoms): 247 s on 16 vCPUs (AMD EPYC).", "r²SCAN+rVV10 relaxation of a slab, 5 runs (60 to 120 atoms): 36 to 170 s each on 16 vCPUs (AMD EPYC, Intel Xeon).", "r²SCAN+rVV10 levels of a slab (120 atoms): 33 s on 16 vCPUs (AMD EPYC)."]}